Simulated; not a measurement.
{"formula": "Hg2PdF4", "space_group": "Immm", "property": "band gap", "method": {"name": "HSE06, without phonons or spin–orbit coupling, but for the values that name the coupling", "program": "dft", "known_error": "We have no test on such crystals, and in our tests on nine compounds of Pd, Pt or Ir without moments, none an oxide, fluoride or chloride, HSE06 missed the measured gap by 0.3 eV on average, either way."}, "notes": ["If this gap lies between the filled and the empty d levels of Pd, excitations within that shell can absorb light far below it.", "The change that spin–orbit coupling makes to the gap is from HSE06 made self-consistent with it.", "Coordinates of k are in the reciprocal axes of the conventional cell."], "values": {"band_gap_eV": 2.89, "gap_type": "indirect", "valence_top_at": "zone-boundary point k = (0, 0, 1)", "conduction_bottom_at": "zone-boundary point k = (0, 0.5, 0.5)", "least_direct_gap_eV": 2.98, "least_direct_gap_at": "zone-boundary point k = (0, 0, 1)", "band_gap_with_spin_orbit_eV": 2.9, "least_direct_gap_with_spin_orbit_eV": 2.98}, "structure": {"cell": {"a": 4.505, "b": 5.653, "c": 9.465}, "sites": [["Hg", "4i", 0, 0, 0.3658], ["Pd", "2a", 0, 0, 0], ["F", "8l", 0, 0.2289, 0.1567]], "relaxed_in": "r²SCAN+rVV10", "starting_structure": "a calculated one, made by putting other elements into a structure from the Materials Project or the Crystallography Open Database and relaxing it with the learned potential PET-OMat"}, "ground_state": {"method": "r²SCAN+rVV10", "program": "dft", "energy_above_hull_meV_per_atom": 74, "band_gap_eV": 1.65, "band_gap_with_spin_orbit_eV": 1.64, "magnetic_order": "none"}, "run_times": {"this_property": ["HSE06 single point with band energies, 2 runs (7 atoms): 12 s (75 k-points, bands at 8 k-points) and 13 s (32 k-points, bands at 1 k-point) on 16 vCPUs (Intel Xeon).", "HSE06+SOC single point with band energies (7 atoms, 32 k-points, bands at 1 k-point): 27 s on 16 vCPUs (Intel Xeon).", "Together these used 14 vCPU-minutes."]}}